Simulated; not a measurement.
{"film": "organosilicate glass (SiCOH) with one methyl group to three Si", "guest": "Fe", "charge": "+1", "method": "Plane-wave PAW DFT in our DFT code, at Γ, in fixed periodic cells with one added atom of the guest. Many starts were proposed by a learned potential, and r²SCAN found every structure here, with a cutoff of 330 eV, coarse grids and a held total spin. Energies are single points at those structures, with a free spin and the program's search for lower electronic states, in r²SCAN, r²SCAN+rVV10 and PBEsol at 570 eV, and in HSE06 and DD-PBE0 at 510 eV. (The cutoffs are smooth, and the program's warnings quote their upper ends, 10% higher.) Another method may prefer another site, spin or path than r²SCAN's. DD-PBE0 is PBE0 with 1/ε∞ of exact exchange, here 0.48. A full shell with a wide gap was tested for a magnetic state only in r²SCAN. There is no spin–orbit coupling, and no thermal or zero-point term. A cell's highest filled and lowest empty Kohn–Sham levels are given where they lie at the guest, shifted for its images, which can put them outside the gap.", "cells": "The film is modelled by 5 periodic cells, with no surface, which were chosen from 12 for a low energy and a wide gap. Each was built from chosen groups, with no dangling bond, by Wooten, Winer and Weaire's bond switching on our own rough springs, at a chosen 1.72 g/cm³, so its chemistry is assumed, and a deposited film has more defects. The learned potential PET-MAD-S 1.6 then relaxed each, with or without a brief anneal, and kept whichever of 60 or more local disturbances lowered it, and r²SCAN+rVV10 relaxed it to zero stress. This record uses 3 of them.", "check_against_measurements": "This film and charge haven't been checked. In the method's main check, which it missed, singly charged ions' barriers in SiO₂ and As₂Se₃ were about a quarter too low. Six looser comparisons were from 56% too low to 31% too high, and four disputed or doubtful measurements were missed by factors of 2 to 9.", "known_errors": "Cells' barriers scatter by a median 21% of their mean. A missed chain leaves a barrier too high, and a missed site too low. Searched twice as hard from another seed, 11 barriers under 2.8 eV moved by a mean of 7% (37% at worst). Higher ones are usually too high: 11 moved by a mean of 12% (39% at worst), mostly downwards. The RPA, at r²SCAN's structures, differed from 113 full shells' barriers by a mean of 4%, and VASP's r²SCAN from 14 barriers by 1%. In cells four times as large, 9 barriers at charge +1 moved by a mean of 1.4%, and 3 other saddles weren't found again. Real films have rarer and deeper traps, and other defects, than a few small cells do.", "film_alone": {"atoms_in_a_cell": {"Si": 30, "C": 10, "O": 55, "H": 30}, "density_g_per_cm3": 1.79, "r²SCAN_permittivity_at_Γ_as_a_median_of_three_cells": {"static": 3.27, "optical": 2.07}, "gap_at_Γ_eV": {"r²SCAN": 6.36, "r²SCAN+rVV10": 6.22, "PBEsol": 5.68, "HSE06": 7.25, "DD-PBE0": 10.12}}, "definitions": "A cell's barrier is the highest top on the lowest chain of hops found that takes the guest from its lowest site to a site at least 10 Å away, and counts from the lowest site. The search, in r²SCAN, pulled the guest from the low sites in many directions, ran elastic bands between some of them, converged the saddles that mattered, and relaxed to both sides of each. The other methods were run only at the first site and r²SCAN's one or two highest tops, so they can miss their own highest. It's that atom's own barrier, with no field and no other defect. The charge is the whole cell's, and the barrier has no correction for its images. The film's strain energy is that of its atoms as they stand, with the guest taken away, over the untouched film. Its lasting change compares the last site with the first, each emptied and relaxed. Two of the film's atoms count as bonded up to 0.33 Å over their covalent radii's sum, unless both are Si, Ge, B or P and they share two or more N, O or C neighbours. A bond is listed as broken or made only if their distance also changes by over 0.5 Å, and a metal's contacts with metals, Si or Ge aren't listed.", "this_charge's_mean_energy_over_the_stablest_at_mid-gap_eV": {"r²SCAN": 0.0, "HSE06": 0.0}, "mean_barrier_eV": {"r²SCAN": 0.71, "r²SCAN+rVV10": 0.73, "PBEsol": 0.7, "HSE06": 0.7, "DD-PBE0": 0.75}, "methods_spread_percent_of_r²SCAN's": 7, "methods_agree_on_the_cells'_order": false, "rates": {"about": "log₁₀ of the rate a second of such a move, from each method's mean barrier, with an assumed prefactor of 10¹³ a second, no field, and the film and the charge unchanged. An error of 0.2 eV is 1.5 powers of ten at 400 °C.", "100 °C": {"r²SCAN": 3.4, "r²SCAN+rVV10": 3.1, "PBEsol": 3.5, "HSE06": 3.5, "DD-PBE0": 2.9, "r²SCAN's_slowest_and_fastest_cells": [-0.6, 5.8]}, "400 °C": {"r²SCAN": 7.7, "r²SCAN+rVV10": 7.5, "PBEsol": 7.8, "HSE06": 7.8, "DD-PBE0": 7.4, "r²SCAN's_slowest_and_fastest_cells": [5.5, 9.0]}}, "by_cell": {"cell 1": {"search": "176 pulls and 10 bands met 83 sites and 24 converged saddles, in 7,002 force calls, of which the last 3,756 gained little or nothing.", "barrier_eV": {"r²SCAN": 0.6, "r²SCAN+rVV10": 0.65, "PBEsol": 0.64, "HSE06": 0.52, "DD-PBE0": 0.53}, "r²SCAN": {"lowest_site": {"film's_bonds_changed": "none", "neighbours_Å": "O 1.95, O 2.06, O 2.18", "guest's_Bader_charge_e": 0.82, "cell's_moment_μB": 3.0, "guest's_Hirshfeld_moment_μB": 2.89, "highest_filled_level": {"over_the_film's_valence_edge_eV": 2.72, "share_on_the_guest": 0.82}, "lowest_empty_level": {"over_the_film's_valence_edge_eV": 4.73, "share_on_the_guest": 0.87}, "film's_strain_energy_eV": 0.66, "atoms_within_3.6_Å_of_the_guest_xyz": "O 1.01 -0.21 1.65; O -0.49 -0.42 -1.95; O -1.52 1.39 -0.70; Si -1.24 1.04 -2.27; O -2.06 0.89 1.79; H 0.71 2.76 0.43; Si 1.31 -1.88 1.85; Si 1.27 1.31 2.38; H -1.05 -2.51 1.43; Si -2.38 1.93 0.59; Si -0.49 -2.03 -2.40; C 1.56 2.58 1.09; O 0.60 -2.81 -1.50; O 2.19 -2.34 0.56; H 2.43 2.32 0.49; C -0.18 -2.93 1.95; H 0.82 2.35 -2.53"}, "highest_top": {"distance_from_the_lowest_site_Å": 7.5, "film's_bonds_changed_since_then": "none", "neighbours_Å": "H 2.00, H 2.10, O 2.10", "guest's_Bader_charge_e": 0.82, "cell's_moment_μB": 3.0, "guest's_Hirshfeld_moment_μB": 2.9, "highest_filled_level": {"over_the_film's_valence_edge_eV": 2.34, "share_on_the_guest": 0.89}, "lowest_empty_level": {"over_the_film's_valence_edge_eV": 4.19, "share_on_the_guest": 0.64}, "film's_strain_energy_eV": 0.55, "atoms_within_3.6_Å_of_the_guest_xyz": "H -1.52 0.54 1.18; H -2.03 -0.38 -0.37; O 1.81 0.33 -1.00; C -2.27 0.43 0.36; H -0.13 -1.29 2.06; H -1.03 -2.33 0.88; H -2.39 1.38 -0.15; C -0.18 -2.28 1.57; O 0.73 2.69 -0.29; H 0.76 -2.49 1.05; Si 1.76 2.00 -1.37; H -0.74 -2.82 -1.91; Si 3.16 -0.56 -1.61; H 0.10 1.76 -3.13"}, "hops": [{"top_eV": 0.15, "neighbours_at_the_top_Å": "O 2.05, O 2.06, H 2.21, O 2.42, O 2.46", "next_site_eV": 0.04, "neighbours_there_Å": "H 1.90, O 2.13, O 2.15, O 2.22", "guest_moves_Å": 1.1, "film's_largest_move_Å": 0.6}, {"top_eV": 0.16, "neighbours_at_the_top_Å": "H 1.83, O 2.17, O 2.17, O 2.29", "next_site_eV": 0.09, "neighbours_there_Å": "H 1.92, O 2.29, O 2.32, O 2.32, O 2.35", "guest_moves_Å": 0.6, "film's_largest_move_Å": 1.2}, {"top_eV": 0.57, "neighbours_at_the_top_Å": "H 1.79, O 2.14, O 2.19, O 2.45", "next_site_eV": 0.39, "neighbours_there_Å": "H 1.85, H 1.85, O 2.14, O 2.16", "guest_moves_Å": 4.0, "film's_largest_move_Å": 1.4, "lesser_sites_passed": 1}, {"top_eV": 0.48, "neighbours_at_the_top_Å": "H 1.85, H 1.86, O 2.00", "next_site_eV": 0.29, "neighbours_there_Å": "H 1.83, H 1.99, O 2.10, O 2.16", "guest_moves_Å": 1.4, "film's_largest_move_Å": 1.3}, {"top_eV": 0.6, "neighbours_at_the_top_Å": "H 2.00, H 2.10, O 2.10", "next_site_eV": 0.16, "neighbours_there_Å": "H 1.96, O 1.97, H 2.08", "guest_moves_Å": 3.8, "film's_largest_move_Å": 0.6, "lesser_sites_passed": 2}, {"top_eV": 0.33, "top_is": "a site with next to no barrier beside it", "neighbours_at_the_top_Å": "H 1.82, O 2.00, H 2.19", "next_site_eV": 0.33, "neighbours_there_Å": "H 1.82, O 2.00, H 2.19", "guest_moves_Å": 1.7, "film's_largest_move_Å": 1.0}], "film's_bonds_changed_at_the_end": "none", "lasting_change_in_the_film_eV": 0.0}}, "cell 2": {"search": "137 pulls and 8 bands met 83 sites and 29 converged saddles, in 6,715 force calls, of which the last 4,187 gained little or nothing.", "barrier_eV": {"r²SCAN": 1.01, "r²SCAN+rVV10": 1.02, "PBEsol": 1.03, "HSE06": 1.01, "DD-PBE0": 1.03}, "r²SCAN": {"lowest_site": {"film's_bonds_changed": "none", "neighbours_Å": "O 2.01, O 2.13, O 2.15", "guest's_Bader_charge_e": 0.85, "cell's_moment_μB": 3.0, "guest's_Hirshfeld_moment_μB": 2.93, "highest_filled_level": {"over_the_film's_valence_edge_eV": 2.88, "share_on_the_guest": 0.87}, "film's_strain_energy_eV": 0.71, "atoms_within_3.6_Å_of_the_guest_xyz": "O 1.61 -0.06 -1.20; O -0.45 0.12 2.08; O -2.10 -0.24 0.40; O 1.08 2.44 -0.98; Si -2.10 0.19 2.00; Si 2.28 1.47 -1.39; Si 2.01 -1.59 -1.80; Si 0.79 -0.03 3.12; Si -2.96 -1.37 -0.45; O 1.99 0.88 2.54; O -2.43 -1.31 -1.97; O 0.76 -2.23 -2.56; O 2.45 -2.47 -0.54"}, "highest_top": {"distance_from_the_lowest_site_Å": 8.0, "film's_bonds_changed_since_then": "none", "neighbours_Å": "O 2.12, O 2.15", "guest's_Bader_charge_e": 0.84, "cell's_moment_μB": 3.0, "guest's_Hirshfeld_moment_μB": 2.94, "highest_filled_level": {"over_the_film's_valence_edge_eV": 2.53, "share_on_the_guest": 0.91}, "lowest_empty_level": {"over_the_film's_valence_edge_eV": 3.34, "share_on_the_guest": 0.48}, "film's_strain_energy_eV": 0.53, "atoms_within_3.6_Å_of_the_guest_xyz": "O -1.66 1.32 -0.02; O -1.46 -0.61 1.46; H 1.43 -0.36 -2.01; H 2.53 1.15 0.59; H -0.17 -0.39 -2.84; Si -2.52 0.65 1.23; O 1.69 -1.67 1.97; C 0.92 -0.31 -2.98; Si -1.64 -2.26 1.45; H 0.26 2.25 -2.18; O -0.29 -2.98 0.98; Si -2.01 2.39 -1.25; O -2.72 -1.05 -1.79; Si 1.32 -3.01 1.14; H 3.09 1.18 -1.10; O 1.84 -2.95 -0.40; C 3.05 1.75 -0.17"}, "hops": [{"top_eV": 0.84, "neighbours_at_the_top_Å": "O 2.12, O 2.27, O 2.47", "next_site_eV": 0.35, "neighbours_there_Å": "O 2.00, O 2.14, O 2.23", "guest_moves_Å": 4.0, "film's_largest_move_Å": 0.7, "lesser_sites_passed": 1}, {"top_eV": 0.57, "top_is": "the highest point of a pull or a band, as no saddle converged", "neighbours_at_the_top_Å": "O 2.05, O 2.08, O 2.32", "next_site_eV": 0.16, "neighbours_there_Å": "O 1.93, O 1.95", "guest_moves_Å": 2.8, "film's_largest_move_Å": 0.4}, {"top_eV": 0.49, "neighbours_at_the_top_Å": "O 2.00, O 2.16, O 2.23", "next_site_eV": 0.31, "neighbours_there_Å": "O 2.17, O 2.21, O 2.27, O 2.28", "guest_moves_Å": 3.0, "film's_largest_move_Å": 0.5, "lesser_sites_passed": 1}, {"top_eV": 0.49, "neighbours_at_the_top_Å": "O 2.18, O 2.19, O 2.51, O 2.53", "next_site_eV": 0.3, "neighbours_there_Å": "O 2.08, O 2.18, O 2.27", "guest_moves_Å": 1.6, "film's_largest_move_Å": 0.3}, {"top_eV": 0.96, "neighbours_at_the_top_Å": "O 1.97, O 2.00, O 2.27", "next_site_eV": 0.44, "neighbours_there_Å": "H 1.82, O 2.12, O 2.15, O 2.19", "guest_moves_Å": 5.0, "film's_largest_move_Å": 0.5, "lesser_sites_passed": 2}, {"top_eV": 1.01, "neighbours_at_the_top_Å": "O 2.12, O 2.15", "next_site_eV": 0.0, "neighbours_there_Å": "O 2.01, O 2.13, O 2.15", "guest_moves_Å": 6.4, "film's_largest_move_Å": 0.6, "lesser_sites_passed": 2}], "film's_bonds_changed_at_the_end": "none", "lasting_change_in_the_film_eV": 0.0}}, "cell 3": {"search": "280 pulls and 16 bands met 115 sites and 27 converged saddles, in 10,249 force calls, of which the last 4,052 gained little or nothing.", "barrier_eV": {"r²SCAN": 0.53, "r²SCAN+rVV10": 0.52, "PBEsol": 0.42, "HSE06": 0.57, "DD-PBE0": 0.68}, "r²SCAN": {"lowest_site": {"film's_bonds_changed": "none", "neighbours_Å": "O 2.13, O 2.17, O 2.19, O 2.22", "guest's_Bader_charge_e": 0.85, "cell's_moment_μB": 3.0, "guest's_Hirshfeld_moment_μB": 2.89, "highest_filled_level": {"over_the_film's_valence_edge_eV": 3.27, "share_on_the_guest": 0.9}, "film's_strain_energy_eV": 0.59, "atoms_within_3.6_Å_of_the_guest_xyz": "O 2.04 -0.39 -0.51; O 0.79 -1.66 1.15; O -1.72 0.51 1.25; O -1.81 0.28 -1.26; H 0.34 -2.00 -1.78; Si -2.73 0.80 -0.02; Si 2.34 -1.56 0.63; Si -1.93 -1.13 -2.17; C -0.26 -1.73 -2.66; H -0.11 3.11 -0.92; Si -0.03 -2.35 2.39; O -0.83 -1.13 3.09; Si -2.08 -0.20 2.70; H 0.30 -1.01 -3.25; Si 3.30 0.40 -1.29; H 2.34 2.57 -0.80"}, "highest_top": {"distance_from_the_lowest_site_Å": 8.0, "film's_bonds_changed_since_then": "none", "neighbours_Å": "H 1.82, H 1.95, O 2.06", "guest's_Bader_charge_e": 0.85, "cell's_moment_μB": 3.0, "guest's_Hirshfeld_moment_μB": 2.85, "highest_filled_level": {"over_the_film's_valence_edge_eV": 2.34, "share_on_the_guest": 0.84}, "lowest_empty_level": {"over_the_film's_valence_edge_eV": 4.32, "share_on_the_guest": 0.66}, "film's_strain_energy_eV": 0.58, "atoms_within_3.6_Å_of_the_guest_xyz": "H 0.29 1.78 -0.27; H -1.38 1.27 0.53; O 1.57 -1.28 -0.39; C -0.80 2.01 -0.09; H -1.43 -0.25 -1.79; H -1.30 2.16 -1.05; O 1.37 0.25 -2.49; Si 1.65 -1.31 -2.07; O 2.48 0.03 1.63; O -1.65 -2.40 0.58; C -2.34 -0.85 -1.83; Si 2.62 -1.43 0.91; O 0.43 -0.37 3.24; Si -2.86 -1.66 -0.25; O 0.38 -2.17 -2.56; O -3.42 -0.49 0.70; Si 1.81 0.47 3.04"}, "hops": [{"top_eV": 0.51, "neighbours_at_the_top_Å": "H 1.80, H 1.85, O 1.96", "next_site_eV": 0.11, "neighbours_there_Å": "H 1.92, H 2.02, C 2.03, O 2.06, O 2.21", "guest_moves_Å": 3.7, "film's_largest_move_Å": 0.9, "lesser_sites_passed": 1}, {"top_eV": 0.21, "top_is": "a site with next to no barrier beside it", "neighbours_at_the_top_Å": "H 1.85, O 2.09, O 2.28, O 2.48", "next_site_eV": 0.08, "neighbours_there_Å": "H 2.09, H 2.09, O 2.15, O 2.15, O 2.28", "guest_moves_Å": 2.6, "film's_largest_move_Å": 1.2, "lesser_sites_passed": 2}, {"top_eV": 0.51, "neighbours_at_the_top_Å": "H 1.76, O 2.13, O 2.29, O 2.55", "next_site_eV": 0.4, "neighbours_there_Å": "H 1.78, O 2.10, O 2.23, O 2.31", "guest_moves_Å": 2.3, "film's_largest_move_Å": 2.0, "lesser_sites_passed": 1}, {"top_eV": 0.5, "neighbours_at_the_top_Å": "H 1.90, H 1.95, O 2.07, O 2.33", "next_site_eV": 0.4, "neighbours_there_Å": "H 1.78, O 2.10, O 2.23, O 2.31", "guest_moves_Å": 0.0, "film's_largest_move_Å": 1.8, "lesser_sites_passed": 3}, {"top_eV": 0.5, "neighbours_at_the_top_Å": "O 2.06, H 2.12, O 2.23, O 2.23, O 2.57", "next_site_eV": 0.06, "neighbours_there_Å": "O 2.01, O 2.05, O 2.32", "guest_moves_Å": 2.0, "film's_largest_move_Å": 0.8}, {"top_eV": 0.53, "neighbours_at_the_top_Å": "H 1.82, H 1.95, O 2.06", "next_site_eV": 0.12, "neighbours_there_Å": "O 2.22, O 2.22, O 2.23, O 2.27", "guest_moves_Å": 4.5, "film's_largest_move_Å": 2.0, "lesser_sites_passed": 4}], "film's_bonds_changed_at_the_end": "none", "lasting_change_in_the_film_eV": 0.0}}}, "doubts": ["Some of these results are doubtful; see the notes after them."], "notes_on_the_results": {"doubts": ["At the lowest site in cell 2, the program questions the state or energy in PBEsol (changed_orbitals)."]}, "run_times": ["further relaxations at one charge, in r²SCAN at the searches' cutoff, in our DFT code, 3 runs (126 atoms): 233 to 257 s each on one H100.", "a stretch of the search for hops, in r²SCAN at the searches' cutoff, in our DFT code, 4 runs (126 atoms): 292 to 4,269 s each on one H100.", "single points in r²SCAN, with the search for lower states, in our DFT code, 9 runs (125 to 126 atoms): 163 to 1,244 s each on 8 vCPUs (AMD EPYC 9755).", "single points in r²SCAN, then r²SCAN+rVV10, then PBEsol, with the search for lower states, in our DFT code, 9 runs (126 atoms): 324 to 649 s each on 8 vCPUs (AMD EPYC 9755).", "single points in HSE06, then DD-PBE0, with the search for lower states, in our DFT code, 9 runs (126 atoms): 47 to 87 s each on one H100.", "relaxations of the film with the guest taken out, in r²SCAN at the searches' cutoff, in our DFT code, 3 runs (125 atoms): 142 to 209 s each on 4 vCPUs (AMD EPYC 9755).", "bands that could complete a lower chain, in r²SCAN at the searches' cutoff, in our DFT code (126 atoms): 112 s on one H100."]}